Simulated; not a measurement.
{"formula": "Fe2Pd9Sb", "space_group": "P4/mmm", "property": "orbital make-up of the electronic states", "method": {"name": "r²SCAN, with Löwdin's projections of the states", "program": "our DFT code", "known_error": "In our tests on 61 crystals, our DFT code and VASP agreed within 0.05 eV on a centre and 1 point on a share nine times in ten, but another choice of orbitals often changes a share by 10 to 60% of itself, and typically moves a centre by 0.1 eV, or by 0.3 for an early metal's d and 0.7 for a metal's p."}, "notes": ["Our DFT code projects the states on free atoms' orbitals, made orthogonal by Löwdin's method, and our own script averages over energy, so counts and shares are approximate.", "A shell's centre is the mean energy of the middle 80% of its filled states, over all its element's atoms, and its marks are the means around their 10% and 90% points. Its count includes its share of the bonds, so a formally empty shell has one too.", "Energies are from the Fermi level, and states are counted down to −12 eV, or −17 for Sb 5s and Sb 5p. A shell may have gaps between its marks, so its centre is a mean and needn't be a level. Weight in a distant band can pull a mark far out, and the centre too.", "Densities of states are of both spins, and are converged to about 5%, except beside narrow peaks and in dips. Those at the Fermi level are averaged over about 0.1 eV, so beside a steep edge they take in its tail.", "The rest of the states lies in shells that aren't named, such as most elements' outer s, or in no orbital, as between the atoms. Most metals' empty p shells aren't projected on, so their neighbours' counts and shares take in part of that weight.", "These states are calculated without spin–orbit coupling, which would split Sb 5p.", "The remaining notes are on the crystal's structure and ground state.", "r²SCAN puts the magnetic metals Cr, Fe and Co too low in energy beside many of their compounds, so one that has been made can seem unstable, most of all where that element is among its competing phases.", "r²SCAN can give a metal moments that are too large, or that the real one lacks, and can choose the wrong order."], "structure": {"cell": {"a": 3.924, "c": 11.705}, "sites": [["Fe", "2g", 0, 0, 0.34], ["Pd", "1c", 0.5, 0.5, 0], ["Pd", "2e", 0, 0.5, 0.5], ["Pd", "2h", 0.5, 0.5, 0.3378], ["Pd", "4i", 0, 0.5, 0.1765], ["Sb", "1a", 0, 0, 0]], "relaxed_in": "r²SCAN", "starting_structure": "a calculated one from the Alexandria database"}, "values": {"filled_shells": {"Fe 3d": {"electrons_per_atom": 6.3, "centre_eV": -4.2, "lower_mark_eV": -5.6, "upper_mark_eV": -1.4}, "Pd 4d": {"electrons_per_atom": 9.3, "centre_eV": -2.94, "lower_mark_eV": -5.0, "upper_mark_eV": -1.0}, "Sb 5s": {"electrons_per_atom": 1.6, "centre_eV": -9.94, "lower_mark_eV": -11.7, "upper_mark_eV": -1.7}, "Sb 5p": {"electrons_per_atom": 3.1, "centre_eV": -4.88, "lower_mark_eV": -6.6, "upper_mark_eV": -1.2}}, "states_at_the_fermi_level_per_eV_per_atom": 0.56, "mean_states_per_eV_per_atom_in_ranges_from_the_fermi_level": {"−1.5 to 0 eV": 1.01, "−0.3 to 0 eV": 0.65, "0 to 0.3 eV": 0.49, "0 to 1.5 eV": 0.72}, "shares_at_the_fermi_level_percent": {"Pd 4d": 66, "Fe 3d": 12, "Sb 5p": 7, "Sb 5s": 1, "the rest": 14}, "states_at_the_fermi_level_per_eV_per_atom_of_its_element": {"Fe 3d": 0.42, "Pd 4d": 0.49, "Sb 5s": 0.034, "Sb 5p": 0.45}}, "ground_state": {"method": "r²SCAN", "program": "our DFT code", "energy_above_hull_meV_per_atom": 26, "magnetic_order": "antiferromagnetic"}, "notes_on_the_results": {"notes": ["Within 1.5 eV of the Fermi level the density of states, per eV and atom and averaged over about 0.1 eV, is highest (1.85) at the lower end of that range. Within 1.5 eV of the Fermi level it is lowest (0.33) at the upper end of that range."]}, "run_times": {"this_property": ["Our DFT code, r²SCAN single point with density of states (24 atoms, 243 k-points, 867-point k-mesh for the density of states, spin-polarised): 98 s on 16 vCPUs (AMD EPYC)."]}}